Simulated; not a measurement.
{"material": "amorphous SiO₂/largely crystalline HfO₂ with an oxide layer of Hg", "family": "dipole layers between amorphous silica and largely crystalline hafnia", "design": {"dopant": "Hg", "codopant": null, "share": 50}, "added_cations_1e14_per_cm2": {"Hg": 7.26}, "method": "Learned potentials made this structure. NEP89 quenched the two films, and PET-MAD relaxed them, and then, with every mass set to 25 u, melted the middle of the stack at 5000 K, held it at 3200 K for 4.5 ps, cooled it to 1400 K in 9 ps and then to 100 K, and relaxed it. r²SCAN at 500 eV (PAW, Γ point, dipole correction) then relaxed it for up to 12 steps, towards 0.12 eV/Å. Atoms tagged 0 stayed where the potentials put them, and those tagged 2 moved as one body. The undoped stacks' and crystalline oxides' values were calculated beforehand in the DFT code, with the same PAW files. A threshold shift is the vacuum step of a blank, which is the same stack with a layer of HfO₂, less this stack's.", "check_against_measurements": "This method missed its check: for six elements, differences between mean shifts were 0.32 V off, where 0.25 was allowed and predicting no change gives 0.44. That supports a large change's direction, and not its size. The other quantities are unchecked. No measured shift was compared for Hg.", "limits": "There is no silicon channel, gate metal or fixed charge, and the layer was put at the interface by hand. The potentials have no explicit long-range electrostatics. PET-MAD's energies favour large dipoles more than r²SCAN's do, so it probably exaggerates differences between layers. The slab's free faces can set its gap. The melt's height is fixed by an assumed volume for each oxide, which the added thickness mostly repeats.", "note": "This is one small glass. Its step scatters from glass to glass by 0.6 to 1.2 V, depending on the layer, so only the mean of many is a prediction. A state's shares are as the DFT code divides it among the atoms, and another division would give other shares.", "zero_of_the_shifts": "The blank only adds HfO₂ to HfO₂, which should shift nothing, yet its vacuum step lies 0.26 ± 0.05 V from that of the stack with no layer, for an unknown cause. So the zero of these shifts is unsure by about that much, and those from the blank were mostly more negative than the measured ones.", "r2SCAN": {"vacuum_step_hafnia_less_silica_eV": -0.654, "slab_gap_eV": 1.95, "highest_filled_state_shares": {"O": 0.95, "Si": 0.0, "Hf": 0.05, "Hg": 0.0}, "lowest_empty_state_shares": {"O": 0.5, "Si": 0.0, "Hf": 0.04, "Hg": 0.45}, "threshold_shift_V": -0.296, "largest_force_left_eV_per_angstrom": 0.33, "dopants": {"Hg": {"effective_coordination_number": 2.85, "oxygen_bond_angstrom": 2.106, "share_of_its_oxygens_on_Si": 0.16, "share_of_its_oxygens_on_Hf": 0.79}}, "Si_O_Si_bridges": 46, "oxygens_on_one_Si": 4, "O_O_bonds": 0}, "structure_from_the_learned_potentials": {"cell_angstrom": [10.5, 10.5, 29.0], "elements": "O O O O Si O O Si O O O Si O O Si O O Si O O O O O O O O O O Si O Si O Si O O Si O Si O O O O Si O Si O O Si O O Si Si Si O O Si O O O O O Si Si O Si Si O Si Si Si O O O O O O O O O O Hf Hf Hf Hf Hf O Hf O O Hf Hf O O O O O O O O Hf O O O Hf Hf O Hf O O Hf Hf O Hf O O Hf O O O O O O Hf O O Hf Hf Hf O O Hf Hf Hf O Hf O O O O O O O O O O O Hg O Hg O Hg Hg Hg Hg O O O Hg O Hg", "tags": "0100001010110000100011001011011001110111011010101010100011111110001101102121212122212111221212222211221212211112222121111221121121112222111112211111111111111111", "positions_angstrom": [[1.927, 1.31, 7.625], [8.11, 9.016, 12.431], [3.949, 4.829, 5.854], [0.362, 1.265, 5.504], [1.901, 1.433, 5.992], [4.692, 8.739, 5.37], [4.044, 6.693, 11.812], [2.369, 4.428, 5.984], [1.321, 1.568, 12.222], [0.579, 6.617, 7.428], [0.613, 6.63, 11.644], [5.092, 5.798, 12.729], [9.398, 4.539, 7.205], [5.057, 4.369, 8.055], [8.849, 8.543, 6.05], [2.846, 0.21, 5.478], [0.757, 9.477, 12.021], [0.757, 1.27, 8.742], [10.086, 7.746, 5.328], [2.122, 8.178, 5.849], [0.141, 0.296, 14.24], [8.8, 5.262, 11.501], [7.41, 8.107, 5.417], [7.438, 3.297, 8.43], [6.762, 0.535, 11.473], [5.612, 6.641, 6.664], [4.89, 7.943, 9.562], [2.519, 8.373, 10.481], [5.364, 5.053, 6.624], [0.504, 4.007, 11.87], [4.403, 3.002, 11.407], [6.166, 9.104, 7.488], [8.04, 3.655, 6.953], [5.396, 2.89, 10.133], [0.047, 5.165, 9.522], [8.929, 8.355, 9.239], [9.86, 1.13, 7.937], [0.252, 0.409, 12.64], [4.411, 1.443, 11.893], [0.724, 2.512, 9.751], [2.357, 2.89, 5.43], [9.367, 0.767, 11.833], [7.51, 6.072, 10.968], [6.804, 4.389, 6.143], [1.367, 2.818, 11.211], [1.598, 4.3, 7.44], [4.661, 9.317, 11.79], [5.981, 8.136, 6.18], [8.38, 9.771, 9.83], [1.528, 5.65, 5.229], [5.21, 0.231, 11.156], [9.491, 1.085, 6.35], [6.138, 3.918, 9.165], [8.904, 10.156, 5.898], [3.611, 9.394, 7.676], [0.962, 7.053, 5.91], [4.906, 4.202, 12.375], [10.471, 8.234, 9.69], [8.029, 7.254, 10.003], [1.146, 10.493, 9.649], [6.571, 5.194, 10.01], [8.179, 10.255, 11.374], [4.026, 8.057, 10.946], [8.875, 8.168, 7.624], [4.966, 9.235, 8.567], [0.256, 5.11, 7.943], [2.292, 7.427, 15.111], [10.382, 5.31, 11.13], [3.306, 9.262, 6.076], [1.086, 9.1, 10.465], [5.058, 0.042, 9.536], [8.444, 2.309, 6.13], [2.546, 6.55, 23.709], [9.426, 2.55, 19.776], [2.542, 1.301, 23.712], [6.389, 10.466, 15.712], [6.044, 8.99, 23.767], [9.785, 5.237, 20.131], [4.291, 1.34, 21.757], [8.943, 6.152, 14.741], [9.545, 5.179, 22.237], [4.294, 2.594, 23.342], [0.796, 7.842, 23.339], [0.708, 6.582, 19.706], [7.793, 7.843, 23.339], [2.546, 0.411, 20.063], [5.935, 9.49, 17.606], [2.423, 7.992, 19.995], [7.794, 1.343, 21.757], [0.795, 2.592, 23.34], [2.547, 4.284, 18.105], [2.545, 8.991, 23.771], [4.095, 10.28, 18.141], [0.796, 4.064, 21.951], [0.79, 1.342, 21.755], [2.545, 3.742, 23.769], [9.543, 6.547, 23.709], [7.792, 6.593, 21.754], [9.924, 7.94, 19.177], [3.854, 6.487, 16.056], [6.043, 6.55, 23.709], [9.545, 3.738, 23.762], [3.189, 7.74, 17.595], [2.547, 10.429, 22.242], [0.573, 1.288, 19.637], [6.044, 1.301, 23.712], [6.044, 5.179, 22.238], [7.853, 2.256, 14.485], [7.872, 4.921, 18.117], [9.607, 3.956, 18.319], [4.619, 1.325, 19.527], [7.794, 9.316, 21.951], [6.044, 10.43, 22.242], [9.545, 8.987, 23.763], [6.045, 3.741, 23.766], [7.806, 1.174, 19.438], [4.292, 6.591, 21.752], [7.836, 9.804, 18.164], [5.775, 5.474, 20.139], [0.713, 5.486, 17.992], [6.346, 2.674, 19.789], [4.294, 4.064, 21.952], [4.294, 7.841, 23.339], [2.578, 5.36, 19.942], [6.045, 1.083, 17.928], [7.795, 2.594, 23.34], [2.41, 9.363, 18.554], [6.036, 4.221, 18.528], [4.294, 9.314, 21.953], [4.012, 3.028, 18.683], [6.961, 1.947, 16.269], [4.245, 6.8, 19.583], [9.546, 10.429, 22.24], [0.798, 9.315, 21.953], [2.545, 5.179, 22.239], [7.794, 4.066, 21.95], [0.831, 10.472, 18.042], [4.846, 6.066, 14.278], [5.984, 3.568, 16.573], [5.738, 8.059, 19.118], [4.479, 5.57, 17.95], [9.545, 1.297, 23.712], [0.793, 6.59, 21.755], [10.206, 3.72, 16.318], [8.424, 2.114, 17.599], [1.166, 2.89, 18.554], [8.404, 4.193, 14.522], [9.495, 0.097, 20.159], [7.849, 7.664, 19.678], [6.112, 0.067, 20.19], [7.253, 9.734, 14.089], [9.651, 9.067, 17.114], [7.298, 6.947, 15.575], [0.01, 1.985, 15.382], [2.881, 3.33, 10.995], [5.654, 7.816, 16.322], [6.577, 6.346, 12.275], [1.506, 6.987, 13.358], [2.761, 4.846, 16.233], [0.239, 6.771, 16.16]]}, "structure_after_r2SCAN": {"cell_angstrom": [10.5, 10.5, 29.0], "elements": "O O O O Si O O Si O O O Si O O Si O O Si O O O O O O O O O O Si O Si O Si O O Si O Si O O O O Si O Si O O Si O O Si Si Si O O Si O O O O O Si Si O Si Si O Si Si Si O O O O O O O O O O Hf Hf Hf Hf Hf O Hf O O Hf Hf O O O O O O O O Hf O O O Hf Hf O Hf O O Hf Hf O Hf O O Hf O O O O O O Hf O O Hf Hf Hf O O Hf Hf Hf O Hf O O O O O O O O O O O Hg O Hg O Hg Hg Hg Hg O O O Hg O Hg", "tags": "0100001010110000100011001011011001110111011010101010100011111110001101102121212122212111221212222211221212211112222121111221121121112222111112211111111111111111", "positions_angstrom": [[1.927, 1.31, 7.625], [8.172, 8.893, 12.343], [3.949, 4.829, 5.854], [0.362, 1.265, 5.504], [1.901, 1.433, 5.992], [4.692, 8.739, 5.37], [4.013, 6.648, 11.772], [2.369, 4.428, 5.984], [1.291, 1.544, 12.245], [0.579, 6.617, 7.428], [0.713, 6.589, 11.571], [5.062, 5.752, 12.682], [9.398, 4.539, 7.205], [5.057, 4.369, 8.055], [8.849, 8.543, 6.05], [2.846, 0.21, 5.478], [0.792, 9.429, 12.001], [0.757, 1.27, 8.742], [10.086, 7.746, 5.328], [2.122, 8.178, 5.849], [0.164, 0.162, 14.219], [8.812, 5.332, 11.516], [7.41, 8.107, 5.417], [7.438, 3.297, 8.43], [6.749, 0.441, 11.544], [5.612, 6.641, 6.664], [4.894, 7.926, 9.543], [2.512, 8.346, 10.412], [5.364, 5.053, 6.624], [0.461, 3.982, 11.877], [4.396, 2.957, 11.383], [6.166, 9.104, 7.488], [8.04, 3.655, 6.953], [5.357, 2.847, 10.088], [0.031, 5.135, 9.518], [8.894, 8.346, 9.232], [9.86, 1.13, 7.937], [0.258, 0.34, 12.622], [4.414, 1.409, 11.896], [0.727, 2.496, 9.767], [2.357, 2.89, 5.43], [9.363, 0.7, 11.837], [7.491, 6.077, 10.966], [6.804, 4.389, 6.143], [1.346, 2.795, 11.235], [1.598, 4.3, 7.44], [4.619, 9.267, 11.786], [5.981, 8.136, 6.18], [8.344, 9.768, 9.804], [1.528, 5.65, 5.229], [5.2, 0.179, 11.179], [9.491, 1.085, 6.35], [6.129, 3.896, 9.162], [8.904, 10.156, 5.898], [3.611, 9.394, 7.676], [0.962, 7.053, 5.91], [4.94, 4.154, 12.333], [10.427, 8.21, 9.711], [7.968, 7.239, 9.958], [1.125, 10.47, 9.631], [6.568, 5.137, 10.056], [8.174, 10.195, 11.367], [4.004, 8.019, 10.908], [8.875, 8.168, 7.624], [4.966, 9.235, 8.567], [0.256, 5.11, 7.943], [2.128, 7.017, 15.217], [10.382, 5.3, 11.118], [3.306, 9.262, 6.076], [1.078, 9.071, 10.434], [5.068, 0.023, 9.556], [8.444, 2.309, 6.13], [2.64, 6.171, 23.734], [9.508, 2.223, 19.88], [2.636, 0.922, 23.737], [6.545, 10.068, 15.768], [6.138, 8.611, 23.793], [9.856, 4.915, 20.153], [4.385, 0.962, 21.783], [8.958, 5.771, 14.646], [9.638, 4.8, 22.262], [4.388, 2.215, 23.367], [0.889, 7.464, 23.364], [0.822, 6.261, 19.724], [7.887, 7.464, 23.364], [2.619, 0.048, 20.076], [5.941, 9.071, 17.619], [2.518, 7.623, 19.967], [7.887, 0.964, 21.782], [0.888, 2.214, 23.365], [2.645, 3.924, 18.154], [2.638, 8.612, 23.796], [4.178, 9.955, 18.17], [0.89, 3.685, 21.976], [0.884, 0.963, 21.781], [2.638, 3.363, 23.794], [9.637, 6.168, 23.735], [7.885, 6.214, 21.78], [10.096, 7.512, 18.908], [3.881, 6.181, 16.086], [6.136, 6.171, 23.734], [9.638, 3.36, 23.788], [3.292, 7.495, 17.508], [2.64, 10.05, 22.268], [0.68, 1.007, 19.715], [6.138, 0.922, 23.737], [6.138, 4.8, 22.264], [7.883, 1.876, 14.499], [7.931, 4.614, 18.218], [9.68, 3.639, 18.455], [4.698, 0.962, 19.581], [7.888, 8.937, 21.977], [6.138, 10.051, 22.267], [9.638, 8.608, 23.788], [6.138, 3.362, 23.791], [7.852, 0.837, 19.533], [4.386, 6.212, 21.778], [7.812, 9.246, 18.274], [5.866, 5.105, 20.15], [0.814, 5.092, 18.062], [6.424, 2.325, 19.822], [4.388, 3.685, 21.977], [4.388, 7.462, 23.364], [2.665, 4.993, 19.965], [6.169, 0.697, 17.973], [7.888, 2.215, 23.365], [2.519, 9.015, 18.552], [6.074, 3.863, 18.546], [4.388, 8.935, 21.978], [4.105, 2.654, 18.691], [7.062, 1.569, 16.341], [4.35, 6.431, 19.659], [9.64, 10.05, 22.265], [0.892, 8.936, 21.978], [2.638, 4.8, 22.264], [7.887, 3.687, 21.976], [1.072, 10.26, 17.917], [4.758, 5.948, 14.234], [6.112, 3.213, 16.604], [5.797, 7.668, 19.115], [4.516, 5.23, 17.958], [9.638, 0.918, 23.737], [0.887, 6.211, 21.78], [10.134, 3.514, 16.345], [8.559, 1.718, 17.654], [1.22, 2.556, 18.563], [8.295, 3.835, 14.411], [9.636, -0.26, 20.103], [7.979, 6.926, 19.557], [6.187, -0.289, 20.216], [7.348, 9.454, 14.07], [9.719, 9.382, 17.615], [7.357, 6.595, 15.522], [0.03, 1.824, 15.352], [2.862, 3.306, 11.041], [5.73, 7.414, 16.331], [6.544, 6.345, 12.274], [1.482, 6.811, 13.36], [2.789, 4.507, 16.25], [0.489, 5.562, 15.862]]}, "run_times": ["melt and quench of 2 cells with the learned potential PET-MAD, 64 runs (160 atoms): 2,447 to 7,797 s each on 4 vCPUs (AMD EPYC, Intel Xeon).", "r²SCAN relaxation, 121 runs (160 atoms): 114 to 1,939 s each on 16 vCPUs (AMD EPYC, Intel Xeon).", "HSE06 single point, 3 runs (160 atoms): 553 to 1,151 s each on 16 vCPUs (AMD EPYC, Intel Xeon)."]}